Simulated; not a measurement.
{"formula": "Ag4P2S7", "space_group": "C2/c", "property": "Raman spectrum", "method": {"name": "harmonic modes at Γ, from force constants, Born charges and Raman tensors by perturbation theory in r²SCAN, with Placzek's formula for a powder's areas at 532 nm and 300 K, off resonance", "program": "The DFT code, with our own scripts for the modes, their symmetries and their areas", "known_error": "In our tests on 40 insulators, half of 110 measured Raman lines were met within 1.4%, and nine in ten within 7%; the line of largest area was the one that is measured strongest in 8 of 10 crystals (whose spectra we took from memory), and no efficiency was set against a measured one."}, "notes": ["Strongest means of largest area. Widths aren't calculated, and a narrow line may stand taller.", "Only a few kinds of bond are examined in naming a mode's motion, so it may also stretch others.", "The remaining notes are on the crystal's structure and ground state.", "r²SCAN puts Cu's and Ag's filled d levels too high, so such a compound's gap is typically 0.6 to 1.1 eV too narrow, and can close."], "caution": "Some of these results are doubtful; see the notes after them.", "values": {"lines_allowed_by_symmetry": 39, "strongest_line_cm-1": 384, "strongest_line_percent_of_area": 37, "strongest_line_efficiency_1e-9_per_cm_per_sr": 2500, "total_efficiency_1e-9_per_cm_per_sr": 6700, "lines": [{"frequency_cm-1": 24, "symmetry": "Bg", "area_percent_of_strongest": null, "kinetic_energy_and_motion": "Ag 72%, S 22%"}, {"frequency_cm-1": 27, "symmetry": "Ag", "area_percent_of_strongest": null, "kinetic_energy_and_motion": "Ag 75%, S 20%"}, {"frequency_cm-1": 34, "symmetry": "Ag", "area_percent_of_strongest": null, "kinetic_energy_and_motion": "Ag 91%"}, {"frequency_cm-1": 38, "symmetry": "Bg", "area_percent_of_strongest": null, "kinetic_energy_and_motion": "Ag 93%"}, {"frequency_cm-1": 41, "symmetry": "Bg", "area_percent_of_strongest": null, "kinetic_energy_and_motion": "Ag 68%, S 28%"}, {"frequency_cm-1": 43, "symmetry": "Ag", "area_percent_of_strongest": null, "kinetic_energy_and_motion": "Ag 94%"}, {"frequency_cm-1": 50, "symmetry": "Ag", "area_percent_of_strongest": 2, "kinetic_energy_and_motion": "Ag 77%, S 20%"}, {"frequency_cm-1": 50, "symmetry": "Bg", "area_percent_of_strongest": 2, "kinetic_energy_and_motion": "Ag 90%"}, {"frequency_cm-1": 53, "symmetry": "Bg", "area_percent_of_strongest": 1, "kinetic_energy_and_motion": "Ag 87%"}, {"frequency_cm-1": 59, "symmetry": "Ag", "area_percent_of_strongest": 6, "kinetic_energy_and_motion": "Ag 80%, S 16%"}, {"frequency_cm-1": 64, "symmetry": "Ag", "area_percent_of_strongest": 2, "kinetic_energy_and_motion": "Ag 90%"}, {"frequency_cm-1": 67, "symmetry": "Bg", "area_percent_of_strongest": 8, "kinetic_energy_and_motion": "Ag 90%"}, {"frequency_cm-1": 114, "symmetry": "Bg", "area_percent_of_strongest": 8, "kinetic_energy_and_motion": "S 53%, P 24%, Ag 23%; shifts P₂S₇ groups"}, {"frequency_cm-1": 122, "symmetry": "Ag", "area_percent_of_strongest": 10, "kinetic_energy_and_motion": "S 59%, Ag 27%; stretches Ag–S"}, {"frequency_cm-1": 123, "symmetry": "Bg", "area_percent_of_strongest": "<1", "kinetic_energy_and_motion": "S 64%, P 20%, Ag 16%; shifts P₂S₇ groups"}, {"frequency_cm-1": 126, "symmetry": "Ag", "area_percent_of_strongest": 6, "kinetic_energy_and_motion": "S 60%, Ag 23%, P 16%; stretches Ag–S"}, {"frequency_cm-1": 139, "symmetry": "Bg", "area_percent_of_strongest": 3, "kinetic_energy_and_motion": "S 64%, Ag 25%; turns P₂S₇ groups"}, {"frequency_cm-1": 154, "symmetry": "Bg", "area_percent_of_strongest": 3, "kinetic_energy_and_motion": "S 86%; bends P₂S₇ groups"}, {"frequency_cm-1": 162, "symmetry": "Ag", "area_percent_of_strongest": "<1", "kinetic_energy_and_motion": "S 84%; bends P₂S₇ groups"}, {"frequency_cm-1": 175, "symmetry": "Ag", "area_percent_of_strongest": 1, "kinetic_energy_and_motion": "S 89%; bends P₂S₇ groups"}, {"frequency_cm-1": 177, "symmetry": "Bg", "area_percent_of_strongest": 1, "kinetic_energy_and_motion": "S 87%; stretches Ag–S"}, {"frequency_cm-1": 190, "symmetry": "Bg", "area_percent_of_strongest": 3, "kinetic_energy_and_motion": "S 85%; bends P₂S₇ groups"}, {"frequency_cm-1": 196, "symmetry": "Ag", "area_percent_of_strongest": 16, "kinetic_energy_and_motion": "S 80%, P 17%; bends P₂S₇ groups"}, {"frequency_cm-1": 205, "symmetry": "Ag", "area_percent_of_strongest": 21, "kinetic_energy_and_motion": "S 81%; bends P₂S₇ groups"}, {"frequency_cm-1": 238, "symmetry": "Ag", "area_percent_of_strongest": 15, "kinetic_energy_and_motion": "S 93%; bends P₂S₇ groups"}, {"frequency_cm-1": 245, "symmetry": "Bg", "area_percent_of_strongest": "<1", "kinetic_energy_and_motion": "S 96%; bends P₂S₇ groups"}, {"frequency_cm-1": 249, "symmetry": "Bg", "area_percent_of_strongest": 1, "kinetic_energy_and_motion": "S 85%; bends P₂S₇ groups"}, {"frequency_cm-1": 266, "symmetry": "Bg", "area_percent_of_strongest": 5, "kinetic_energy_and_motion": "S 83%; bends P₂S₇ groups"}, {"frequency_cm-1": 279, "symmetry": "Ag", "area_percent_of_strongest": 2, "kinetic_energy_and_motion": "S 86%; bends P₂S₇ groups"}, {"frequency_cm-1": 289, "symmetry": "Bg", "area_percent_of_strongest": 17, "kinetic_energy_and_motion": "S 84%; bends P₂S₇ groups"}, {"frequency_cm-1": 295, "symmetry": "Ag", "area_percent_of_strongest": 2, "kinetic_energy_and_motion": "S 78%, P 21%; bends P₂S₇ groups"}, {"frequency_cm-1": 384, "symmetry": "Ag", "area_percent_of_strongest": 100, "kinetic_energy_and_motion": "S 94%; stretches P–S symmetrically"}, {"frequency_cm-1": 400, "symmetry": "Bg", "area_percent_of_strongest": 4, "kinetic_energy_and_motion": "S 94%; stretches P–S"}, {"frequency_cm-1": 444, "symmetry": "Bg", "area_percent_of_strongest": 5, "kinetic_energy_and_motion": "S 51%, P 49%; stretches P–S"}, {"frequency_cm-1": 497, "symmetry": "Ag", "area_percent_of_strongest": 9, "kinetic_energy_and_motion": "P 59%, S 41%; stretches P–S"}, {"frequency_cm-1": 534, "symmetry": "Bg", "area_percent_of_strongest": 3, "kinetic_energy_and_motion": "P 58%, S 42%; stretches P–S antisymmetrically"}, {"frequency_cm-1": 535, "symmetry": "Ag", "area_percent_of_strongest": 8, "kinetic_energy_and_motion": "P 59%, S 41%; stretches P–S antisymmetrically"}, {"frequency_cm-1": 558, "symmetry": "Bg", "area_percent_of_strongest": 2, "kinetic_energy_and_motion": "P 61%, S 39%; stretches P–S antisymmetrically"}, {"frequency_cm-1": 566, "symmetry": "Ag", "area_percent_of_strongest": 3, "kinetic_energy_and_motion": "P 64%, S 36%; stretches P–S antisymmetrically"}], "optical_modes_by_where_symmetry_allows_them": {"Raman": "19Ag + 20Bg", "infrared": "18Au + 18Bu"}, "mean_electronic_permittivity": 6.17}, "structure": {"cell": {"a": 10.881, "b": 6.547, "c": 16.333, "beta": 106.73}, "sites": [["Ag", "8f", 0.0394, 0.2153, 0.0538], ["Ag", "8f", 0.2421, 0.2084, 0.662], ["P", "8f", 0.1088, 0.1779, 0.8567], ["S", "4e", 0, -0.0024, 0.25], ["S", "8f", 0.0047, 0.3654, 0.5993], ["S", "8f", 0.1731, 0.064, 0.4359], ["S", "8f", 0.2439, 0.1786, 0.1766]], "relaxed_in": "r²SCAN", "starting_structure": "a measured one from the Crystallography Open Database"}, "ground_state": {"method": "r²SCAN", "program": "dft", "energy_above_hull_meV_per_atom": 0, "magnetic_order": "none"}, "notes_on_the_results": {"notes": ["Its lines under 50 cm⁻¹ aren't counted among the strongest, in the shares or in the efficiencies. They lie close to the laser's own line, and their areas go nearly as the inverse square of an unsure frequency. As calculated, and in percent of the strongest line above 50 cm⁻¹, those areas are 10 at 24, 8 at 27, 16 at 34, 9 at 38, 9 at 41 and 11 at 43 cm⁻¹.", "In the vibration at 384 cm⁻¹, with the largest move of an atom taken as 0.1 Å, the first-order changes of length include +0.03 to +0.08 Å for P–S (2.01 to 2.14 Å long, and changing most at 2.14) and −0.05 to −0.01 Å for Ag–S (2.54 to 2.90 Å long, and changing most at 2.90).", "For the three strongest lines above 50 cm⁻¹, the sites with at least 15% of the kinetic energy are: S1 (29%), S4 (29%) and S2 (27%) in the Ag line at 384 cm⁻¹; S4 (52%) and S2 (19%) in the Ag line at 205 cm⁻¹; S3 (30%) and S4 (29%) in the Bg line at 289 cm⁻¹. An element's sites are numbered in the structure's order.", "With a least direct gap of only 2.20 eV in r²SCAN, the Raman strengths are rough, and in our test a gap of 1.2 eV gave ZnO the wrong strongest line. They grow fast as a gap narrows, so any error in the gap shows in them, and a laser of 2.33 eV that is near the real gap, or above it, gives other strengths, by resonance.", "A separate calculation of its harmonic spectrum, by frozen waves, found no imaginary mode at its own wavevectors."]}, "run_times": {"this_property": ["r²SCAN DFPT Γ-point phonons, permittivity and Born charges with their ground state (26 atoms, 32 k-points, further k-points of its own for the field's response): 2.5 min on 16 vCPUs (AMD EPYC).", "r²SCAN DFPT Raman tensors and χ⁽²⁾ with their ground state (26 atoms, 32 k-points, further k-points of its own for the field's response): 3.4 min on 16 vCPUs (AMD EPYC).", "Together these used 94 vCPU-minutes."]}}